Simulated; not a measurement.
{"formula": "Ti2NbIr", "space_group": "Fm-3m", "property": "plasma frequency and Fermi velocity", "method": {"name": "r²SCAN", "program": "The DFT code and BoltzTraP2 26.3.1", "known_error": "In our tests on 28 metals, its plasma frequencies missed the measured ones by 13% in the median and were mostly too high, most of all in the magnets Fe and FeSn, at 1.7 and 2.6 times the measured."}, "notes": ["BoltzTraP2 interpolated the bands from 286 irreducible k-points. The sums over the Fermi surface are at 300 K, without spin–orbit coupling. The plasma frequency is Drude's, unscreened. All electrons are taken to have one mean free path λ, which isn't calculated. Correlations that make electrons heavier are left out."], "caution": "The crystal's structure or ground state is in some doubt; see the notes after the results.", "structure": {"cell": {"a": 6.298}, "sites": [["Ti", "8c", 0.25, 0.25, 0.25], ["Nb", "4a", 0, 0, 0], ["Ir", "4b", 0.5, 0.5, 0.5]], "relaxed_in": "r²SCAN", "starting_structure": "a calculated one from the Alexandria database"}, "values": {"plasma_frequency_eV": 6.17, "rms_fermi_velocity_1e5_m_per_s": 4.57, "resistivity_times_mean_free_path_1e-16_ohm_m2": 6.52}, "ground_state": {"method": "r²SCAN", "program": "dft", "energy_above_hull_meV_per_atom": 49, "magnetic_order": "none"}, "notes_on_the_results": {"notes": ["On their own k-mesh, these sums have 1.09 states per eV and atom at the Fermi level.", "The remaining notes are on the crystal's structure and ground state.", "The crystal lies 49 meV per atom above another structure of this formula, one from OQMD in space group Ama2."]}, "run_times": {"this_property": ["r²SCAN single point with band energies, 5 runs (4 atoms, 9×9×9 k-mesh): from 5 s (bands at 120 k-points) to 31 s (bands at 320 k-points) on 4 vCPUs, summing to 64 s.", "BoltzTraP2, band interpolation and Boltzmann transport, 3 runs (4 atoms, 5 bands): from 7 s (56 irreducible k-points) to 8 s (286 irreducible k-points) on 4 vCPUs (AMD EPYC), summing to 23 s.", "Together these used 5.8 vCPU-minutes."]}}